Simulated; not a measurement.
{"formula": "Sc2Te1.5Se1.5", "space_group": "Fddd", "property": "random alloy", "of": {"alloy": "Sc2(Te1-xSex)3", "x": 0.5}, "method": {"name": "r²SCAN+rVV10 on a special quasirandom cell of 80 atoms, at 0 K and without the entropy of mixing; the gap is HSE06's without spin–orbit coupling, self-consistent on one k-point, plus what a dense mesh adds in the end members, and with degenerate band edges averaged", "program": "The DFT code, and icet 4.0 for the arrangement", "known_error": "In our tests on 27 semiconductors to which it gave under 1 eV, HSE06 missed the measured gap by 0.2 eV on average; in 15 alloys, mostly of tetrahedral semiconductors, its bowing was 0.2 eV off on average."}, "notes": ["The distances are means over each shared site's 4 nearest atoms.", "Te is spread evenly over 2 kinds of site, though real atoms may prefer one.", "The formation energy is relative to hcp Sc (ferromagnetic in r²SCAN+rVV10, unlike the real metal; the moments lower that metal by about 40 meV per Sc atom), trigonal Se and trigonal Te.", "Coordinates of k are in the reciprocal axes of the conventional cell."], "caution": "Some of these results are doubtful; see the notes after them.", "structure": {"origin_choice": 2, "cell": {"a": 7.979, "b": 11.247, "c": 23.834}, "sites": [["Sc", "16g", 0.125, 0.125, 0.0424], ["Sc", "16g", 0.125, 0.125, 0.3753], [{"Te": 0.5, "Se": 0.5}, "16e", 0.3743, 0.125, 0.125], [{"Te": 0.5, "Se": 0.5}, "32h", 0.1224, 0.376, 0.5426]], "relaxed_in": "r²SCAN+rVV10", "starting_structure": "one between the relaxed Sc2Te3 and Sc2Se3, both begun in the structure of Sc2Te3, which is a measured one from the Crystallography Open Database"}, "values": {"band_gap_eV": 0.86, "band_gap_with_spin_orbit_eV": 0.62, "gap_type": null, "valence_top_at": "Γ", "conduction_bottom_at": "zone-boundary point k = (0, 1, 0)", "least_direct_gap_eV": 0.87, "bowing_at_this_x_eV": 0.54, "end_members_gaps_in_this_structure_eV": {"Sc2Te3": 0.6, "Sc2Se3": 1.38}, "mixing_energy_meV_per_atom": 22.4, "interaction_parameter_eV_per_shared_site": 0.149, "formation_energy_eV_per_atom": -1.687, "density_g_per_cm3": 4.97, "volume_Å3_per_atom": 26.73, "volume_above_vegards_law_percent": 0.3, "mean_nearest_neighbour_distances_Å": {"Sc–Te": 2.89, "Sc–Se": 2.73}}, "ground_state": {"method": "r²SCAN+rVV10", "program": "dft", "energy_above_hull_meV_per_atom": 22}, "notes_on_the_results": {"notes": ["The direct and indirect gaps are too close to tell which is the smaller.", "The gap with spin–orbit coupling is HSE06's, less the 0.24 eV that the coupling takes from r²SCAN+rVV10's gap in this cell.", "The structure is the supercell's average, in Sc2Te3's symmetry, and the atoms lie up to 0.21 Å from its sites. A learned potential took the relaxation's first steps, and DFT finished it."]}, "run_times": {"this_property": ["r²SCAN+rVV10 single point, 4 runs (20 atoms): from 9 s (25 k-points, spin-polarised, light settings) to 15 s (96 k-points) on 16 vCPUs (AMD EPYC), summing to 48 s.", "r²SCAN+rVV10 single point, 2 runs (20 atoms, 25 k-points): 12 s (light settings) and 15 s on 4 vCPUs (AMD EPYC).", "r²SCAN+rVV10 relaxation (20 atoms, 32 k-points, 5 steps): 15 s on 16 vCPUs (AMD EPYC).", "r²SCAN+rVV10 single point with band energies, 2 runs (20 atoms, 48 k-points): 13 s (bands at 18 k-points) and 22 s (bands at 63 k-points) on 16 vCPUs.", "r²SCAN+rVV10+SOC single point with band energies (20 atoms, 25 k-points, bands at 9 k-points): 26 s on 16 vCPUs (AMD EPYC).", "r²SCAN+rVV10+SOC single point with density of states (20 atoms, 32 k-points, 256-point k-mesh for the density of states): 72 s on 16 vCPUs (AMD EPYC).", "The learned potential PET-MAD, first guess at the structure, which DFT may not use (20 atoms): 9 s on 4 vCPUs (AMD EPYC).", "r²SCAN+rVV10 single point, 3 runs (20 atoms): from 33 s (32 k-points) to 39 s (25 k-points, spin-polarised) on 4 vCPUs (Intel Xeon), summing to 1.8 min.", "r²SCAN+rVV10 single point, 2 runs (20 atoms, 96 k-points): 18 to 30 s each on 16 vCPUs (Intel Xeon).", "r²SCAN+rVV10 relaxation, 2 runs: 7 s (20 atoms, 48 k-points, 4 steps) and 5.6 min (80 atoms, 2×2×2 k-mesh, 5 steps) on 16 vCPUs.", "r²SCAN+rVV10 single point with band energies, 3 runs: from 9 s (20 atoms, 48 k-points, bands at 54 k-points) to 28 s (80 atoms, 1 k-point, bands at 2 k-points) on 16 vCPUs, summing to 48 s.", "r²SCAN+rVV10 single point with band energies, 2 runs (20 atoms, 4 k-points, bands at 2 k-points): 15 to 16 s each on 4 vCPUs (Intel Xeon).", "The learned potential PET-MAD, relaxations of the shaken end members, with the choice of their supercell (80 atoms): 32 s on 4 vCPUs (AMD EPYC).", "HSE06 single point with band energies, 2 runs (20 atoms, 32 k-points, bands at 2 k-points): 35 to 45 s each on 32 vCPUs (Intel Xeon).", "HSE06 single point with band energies, 2 runs (20 atoms, 4 k-points, bands at 2 k-points): 52 to 89 s each on 16 vCPUs (Intel Xeon).", "icet and the learned potential PET-MAD, search for a special quasirandom structure, and its relaxation to start DFT from (80 atoms): 53 s on 4 vCPUs (AMD EPYC).", "r²SCAN+rVV10+SOC single point with band energies, 3 runs (bands at 2 k-points): from 14 s (20 atoms, 4 k-points) to 58 s (80 atoms, 1 k-point) on 16 vCPUs, summing to 87 s.", "HSE06 single point with unfolded bands (80 atoms, 1 k-point, bands at 2 k-points): 29 min on 32 vCPUs (Intel Xeon).", "Together these used 21 vCPU-hours.", "Of these, the runs added for a random alloy's supercell (methods run: r²SCAN+rVV10, a learned potential, HSE06, r²SCAN+rVV10+SOC) used 20 vCPU-hours.", "A calculation may also rest on runs that weren't added for it.", "Its runs, timed or not, include those on its pure end members."]}}